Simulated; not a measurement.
{"formula": "ZnO", "space_group": "P6_3mc", "property": "band gap", "method": {"name": "HSE06, without phonons or spin–orbit coupling, but for the values that name the coupling", "program": "dft", "known_error": "In our tests on 31 oxides and halides of Zn, Cd, Ga, In, Ge, Sn or Sb, HSE06's gap was nearly always narrower than the measured one, by 0.55 eV on average."}, "notes": ["The remaining notes are on the crystal's structure and ground state.", "A crystal with this formula and space group has been made, but this one began from another, predicted structure, and needn't have the same arrangement of atoms."], "structure": {"cell": {"a": 3.226, "c": 10.473}, "sites": [["Zn", "2a", 0, 0, 0], ["Zn", "2b", "1/3", "2/3", 0.2502], ["O", "2a", 0, 0, 0.1887], ["O", "2b", "1/3", "2/3", 0.4385]], "relaxed_in": "r²SCAN", "starting_structure": "a calculated one from the Open Quantum Materials Database"}, "values": {"band_gap_eV": 2.47, "gap_type": "direct", "valence_top_at": "Γ", "conduction_bottom_at": "Γ", "least_direct_gap_eV": 2.47, "band_gap_with_spin_orbit_eV": 2.45}, "measured": ["Measured on ZnO (phase not stated): band gap 3.37 eV (direct, bulk, approximate).", "Measured on ZnO (hexagonal, P63mc): band gap 3.35 eV.", "Measured on ZnO (wurtzite, P63mc): band gap 3.2 eV.", "Measured on ZnO (wurtzite, P63mc): band gap 3.4 eV (300 K).", "Measured on ZnO (hexagonal (C6v)): band gap 3.44 eV (single crystal, direct).", "Measured on ZnO (wurtzite, P63mc): band gap 3.37 eV (bulk)."], "ground_state": {"method": "r²SCAN", "program": "dft", "energy_above_hull_meV_per_atom": 0, "band_gap_eV": 1.18, "magnetic_order": "none"}, "notes_on_the_results": {"notes": ["The gap with spin–orbit coupling is HSE06's, less the 0.02 eV that the coupling takes from the gap in r²SCAN on this structure."]}, "run_times": {"this_property": ["HSE06 single point with band energies (8 atoms, 243 k-points, bands at 1 k-point): 21 s on 16 vCPUs (AMD EPYC).", "r²SCAN+SOC single point with band energies (8 atoms, 147 k-points, with a search for the band edges over many further k-points): 8 s on 16 vCPUs (AMD EPYC).", "Together these used 7.7 vCPU-minutes.", "Of these, the runs added for a study of the band edges with spin–orbit coupling (methods run: r²SCAN+SOC) used 2.1 vCPU-minutes.", "A calculation may also rest on runs that weren't added for it."]}}